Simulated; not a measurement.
{"series": "Ions by the loss of X from Al(NEtMe)X2, in the gas", "what_changes": "the ligand X", "about": "These values are gathered from the members' own records, and the series may have further members that aren't given here. A pair of members is compared in the methods that have both. The methods disagree on it if two put it in opposite orders, each by more than any stated margin, and it's otherwise too close to tell if one is within that margin. Signs are counted likewise. A percentage is null where the mean size is within the margin. Agreement between methods doesn't show that they're right.", "quantities": [{"quantity": "the threshold at 0 K of dissociative attachment, with the electron on what is lost, in eV", "methods_and_checks": ["A threshold is the least energy that an electron has to bring for the parts at rest, with no barrier or resonance calculated, and a negative one means that the step gives out energy. Single points in PySCF, in a triple-zeta basis with diffuse functions (quadruple zeta for CCSD(T)), on ωB97X-D3(BJ) structures, with a shared spin–orbit shift and, unless the value is vertical, zero-point energy. A member may never have been made. Each ion has the lowest form that any start reached. Other isomers weren't searched for, and may lie lower. Thresholds of attachment aren't checked against measurements."], "members": [{"member": "e⁻ + AlH2(NEtMe) → AlH(NEtMe) + H⁻ (X = H)", "ωB97M-V": 2.97, "PBE0-D3(BJ)": 2.84, "r²SCAN-D4": 2.77, "B2GP-PLYP-D3(BJ)": 3.07, "CCSD(T)": 2.94}, {"member": "e⁻ + AlMe2(NEtMe) → AlMe(NEtMe) + CH3⁻ (X = Me)", "ωB97M-V": 3.65, "PBE0-D3(BJ)": 3.49, "r²SCAN-D4": 3.41, "B2GP-PLYP-D3(BJ)": 3.54, "CCSD(T)": 3.52}, {"member": "e⁻ + AlCl2(NEtMe) → AlCl(NEtMe) + Cl⁻ (X = Cl)", "ωB97M-V": 1.62, "PBE0-D3(BJ)": 1.44, "r²SCAN-D4": 1.42, "B2GP-PLYP-D3(BJ)": 1.55, "CCSD(T)": 1.59}], "agreement": {"margin": 0.05, "all methods": {"on_each_member's_sign": {"agree": 3, "disagree": 0}, "on_each_pair's_order": {"agree": 3, "disagree": 0}}, "PBE0-D3(BJ) against ωB97M-V": {"on_each_member's_sign": {"agree": 3, "disagree": 0}, "on_each_pair's_order": {"agree": 3, "disagree": 0}, "mean_difference": -0.157, "mean_absolute_difference_as_percent_of_the_mean_size": 5.7, "mean_absolute_difference_in_changes_between_members_as_percent_of_their_mean_size": 2.5}, "r²SCAN-D4 against ωB97M-V": {"on_each_member's_sign": {"agree": 3, "disagree": 0}, "on_each_pair's_order": {"agree": 3, "disagree": 0}, "mean_difference": -0.213, "mean_absolute_difference_as_percent_of_the_mean_size": 7.8, "mean_absolute_difference_in_changes_between_members_as_percent_of_their_mean_size": 2.0}, "B2GP-PLYP-D3(BJ) against ωB97M-V": {"on_each_member's_sign": {"agree": 3, "disagree": 0}, "on_each_pair's_order": {"agree": 3, "disagree": 0}, "mean_difference": -0.0267, "mean_absolute_difference_as_percent_of_the_mean_size": 3.4, "mean_absolute_difference_in_changes_between_members_as_percent_of_their_mean_size": 10.3}, "CCSD(T) against ωB97M-V": {"on_each_member's_sign": {"agree": 3, "disagree": 0}, "on_each_pair's_order": {"agree": 3, "disagree": 0}, "mean_difference": -0.0633, "mean_absolute_difference_as_percent_of_the_mean_size": 2.3, "mean_absolute_difference_in_changes_between_members_as_percent_of_their_mean_size": 4.9}}}, {"quantity": "the threshold at 0 K of dissociative ionisation, in eV", "methods_and_checks": ["A threshold is the least energy that an electron has to bring for the parts at rest, with no barrier or resonance calculated, and a negative one means that the step gives out energy. Single points in PySCF, in a triple-zeta basis with diffuse functions (quadruple zeta for CCSD(T)), on ωB97X-D3(BJ) structures, with a shared spin–orbit shift and, unless the value is vertical, zero-point energy. A member may never have been made. Each ion has the lowest form that any start reached. Other isomers weren't searched for, and may lie lower. The check that follows covers only the members that are marked as within it. On 16 measured thresholds of dissociative ionisation (of halomethanes, three hydrides and three carbonyls), ωB97M-V is off by a mean of 0.25 eV (2.1%), which passes the limit of 3% that was set beforehand, as do its trends."], "members": [{"member": "e⁻ + AlH2(NEtMe) → AlH(NEtMe)⁺ + H + 2 e⁻ (X = H)", "ωB97M-V": 9.81, "PBE0-D3(BJ)": 9.7, "r²SCAN-D4": 9.78, "B2GP-PLYP-D3(BJ)": 9.8, "CCSD(T)": 9.91}, {"member": "e⁻ + AlMe2(NEtMe) → AlMe(NEtMe)⁺ + CH3 + 2 e⁻ (X = Me)", "ωB97M-V": 9.42, "PBE0-D3(BJ)": 9.33, "r²SCAN-D4": 9.24, "B2GP-PLYP-D3(BJ)": 9.38, "CCSD(T)": 9.5}, {"member": "e⁻ + AlCl2(NEtMe) → AlCl(NEtMe)⁺ (rearranged) + Cl + 2 e⁻ (X = Cl)", "note": "AlCl(NEtMe)⁺ has 1 new Al–C contact at a bonding distance (2.26 Å). So this value isn't comparable with an intact ion's.", "ωB97M-V": 11.65, "PBE0-D3(BJ)": 11.59, "r²SCAN-D4": 11.66, "B2GP-PLYP-D3(BJ)": 11.66, "CCSD(T)": 11.73}], "agreement": {"margin": 0.05, "all methods": {"on_each_member's_sign": {"agree": 3, "disagree": 0}, "on_each_pair's_order": {"agree": 3, "disagree": 0}}, "PBE0-D3(BJ) against ωB97M-V": {"on_each_member's_sign": {"agree": 3, "disagree": 0}, "on_each_pair's_order": {"agree": 3, "disagree": 0}, "mean_difference": -0.0867, "mean_absolute_difference_as_percent_of_the_mean_size": 0.8, "mean_absolute_difference_in_changes_between_members_as_percent_of_their_mean_size": 2.2}, "r²SCAN-D4 against ωB97M-V": {"on_each_member's_sign": {"agree": 3, "disagree": 0}, "on_each_pair's_order": {"agree": 3, "disagree": 0}, "mean_difference": -0.0667, "mean_absolute_difference_as_percent_of_the_mean_size": 0.7, "mean_absolute_difference_in_changes_between_members_as_percent_of_their_mean_size": 8.5}, "B2GP-PLYP-D3(BJ) against ωB97M-V": {"on_each_member's_sign": {"agree": 3, "disagree": 0}, "on_each_pair's_order": {"agree": 3, "disagree": 0}, "mean_difference": -0.0133, "mean_absolute_difference_as_percent_of_the_mean_size": 0.2, "mean_absolute_difference_in_changes_between_members_as_percent_of_their_mean_size": 2.2}, "CCSD(T) against ωB97M-V": {"on_each_member's_sign": {"agree": 3, "disagree": 0}, "on_each_pair's_order": {"agree": 3, "disagree": 0}, "mean_difference": 0.0867, "mean_absolute_difference_as_percent_of_the_mean_size": 0.8, "mean_absolute_difference_in_changes_between_members_as_percent_of_their_mean_size": 0.9}}}, {"quantity": "the threshold at 0 K of dissociative attachment, with the electron on what remains, in eV", "methods_and_checks": ["A threshold is the least energy that an electron has to bring for the parts at rest, with no barrier or resonance calculated, and a negative one means that the step gives out energy. Single points in PySCF, in a triple-zeta basis with diffuse functions (quadruple zeta for CCSD(T)), on ωB97X-D3(BJ) structures, with a shared spin–orbit shift and, unless the value is vertical, zero-point energy. A member may never have been made. Each ion has the lowest form that any start reached. Other isomers weren't searched for, and may lie lower. Thresholds of attachment aren't checked against measurements."], "members": [{"member": "e⁻ + AlH2(NEtMe) → AlH(NEtMe)⁻ + H (X = H)", "ωB97M-V": 2.57, "PBE0-D3(BJ)": 2.43, "r²SCAN-D4": 2.53, "B2GP-PLYP-D3(BJ)": 2.61, "CCSD(T)": 2.53}, {"member": "e⁻ + AlMe2(NEtMe) → AlMe(NEtMe)⁻ + CH3 (X = Me)", "ωB97M-V": 2.62, "PBE0-D3(BJ)": 2.51, "r²SCAN-D4": 2.43, "B2GP-PLYP-D3(BJ)": 2.58, "CCSD(T)": 2.49}, {"member": "e⁻ + AlCl2(NEtMe) → AlCl(NEtMe)⁻ + Cl (X = Cl)", "ωB97M-V": 3.34, "PBE0-D3(BJ)": 3.31, "r²SCAN-D4": 3.44, "B2GP-PLYP-D3(BJ)": 3.39, "CCSD(T)": 3.32}], "agreement": {"margin": 0.05, "all methods": {"on_each_member's_sign": {"agree": 3, "disagree": 0}, "on_each_pair's_order": {"agree": 2, "disagree": 1}}, "PBE0-D3(BJ) against ωB97M-V": {"on_each_member's_sign": {"agree": 3, "disagree": 0}, "on_each_pair's_order": {"agree": 2, "disagree": 0, "too_close_to_tell": 1}, "mean_difference": -0.0933, "mean_absolute_difference_as_percent_of_the_mean_size": 3.3, "mean_absolute_difference_in_changes_between_members_as_percent_of_their_mean_size": 14.3}, "r²SCAN-D4 against ωB97M-V": {"on_each_member's_sign": {"agree": 3, "disagree": 0}, "on_each_pair's_order": {"agree": 2, "disagree": 0, "too_close_to_tell": 1}, "mean_difference": -0.0433, "mean_absolute_difference_as_percent_of_the_mean_size": 3.9, "mean_absolute_difference_in_changes_between_members_as_percent_of_their_mean_size": 37.7}, "B2GP-PLYP-D3(BJ) against ωB97M-V": {"on_each_member's_sign": {"agree": 3, "disagree": 0}, "on_each_pair's_order": {"agree": 2, "disagree": 0, "too_close_to_tell": 1}, "mean_difference": 0.0167, "mean_absolute_difference_as_percent_of_the_mean_size": 1.5, "mean_absolute_difference_in_changes_between_members_as_percent_of_their_mean_size": 11.7}, "CCSD(T) against ωB97M-V": {"on_each_member's_sign": {"agree": 3, "disagree": 0}, "on_each_pair's_order": {"agree": 2, "disagree": 0, "too_close_to_tell": 1}, "mean_difference": -0.0633, "mean_absolute_difference_as_percent_of_the_mean_size": 2.2, "mean_absolute_difference_in_changes_between_members_as_percent_of_their_mean_size": 14.3}}}]}